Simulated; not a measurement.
{"material": "amorphous SiO₂/largely crystalline HfO₂ with an oxide layer of Ce", "family": "dipole layers between amorphous silica and largely crystalline hafnia", "design": {"dopant": "Ce", "codopant": null, "share": 50}, "added_cations_1e14_per_cm2": {"Ce": 7.26}, "method": "Learned potentials made this structure. NEP89 quenched the two films, and PET-MAD relaxed them, and then, with every mass set to 25 u, melted the middle of the stack at 5000 K, held it at 3200 K for 4.5 ps, cooled it to 1400 K in 9 ps and then to 100 K, and relaxed it. r²SCAN at 500 eV (PAW, Γ point, dipole correction) then relaxed it for up to 12 steps, towards 0.12 eV/Å. Atoms tagged 0 stayed where the potentials put them, and those tagged 2 moved as one body. The undoped stacks' and crystalline oxides' values were calculated beforehand in the DFT code, with the same PAW files. A threshold shift is the vacuum step of a blank, which is the same stack with a layer of HfO₂, less this stack's.", "check_against_measurements": "This method missed its check: for six elements, differences between mean shifts were 0.32 V off, where 0.25 was allowed and predicting no change gives 0.44. That supports a large change's direction, and not its size. The other quantities are unchecked. No measured shift was compared for Ce.", "limits": "There is no silicon channel, gate metal or fixed charge, and the layer was put at the interface by hand. The potentials have no explicit long-range electrostatics. PET-MAD's energies favour large dipoles more than r²SCAN's do, so it probably exaggerates differences between layers. The slab's free faces can set its gap. The melt's height is fixed by an assumed volume for each oxide, which the added thickness mostly repeats.", "note": "This is one small glass. Its step scatters from glass to glass by 0.6 to 1.2 V, depending on the layer, so only the mean of many is a prediction. A state's shares are as the DFT code divides it among the atoms, and another division would give other shares.", "zero_of_the_shifts": "The blank only adds HfO₂ to HfO₂, which should shift nothing, yet its vacuum step lies 0.26 ± 0.05 V from that of the stack with no layer, for an unknown cause. So the zero of these shifts is unsure by about that much, and those from the blank were mostly more negative than the measured ones.", "threshold_shift_of_all_cells_V": {"mean": -0.481, "standard_error": 0.057, "cells": 124, "mean_from_the_stack_with_no_layer": -0.22}, "r2SCAN": {"vacuum_step_hafnia_less_silica_eV": -0.776, "slab_gap_eV": 1.26, "highest_filled_state_shares": {"Si": 0.0, "O": 0.95, "Hf": 0.04, "Ce": 0.01}, "lowest_empty_state_shares": {"Si": 0.0, "O": 0.03, "Hf": 0.0, "Ce": 0.97}, "threshold_shift_V": -0.752, "largest_force_left_eV_per_angstrom": 0.081, "dopants": {"Ce": {"effective_coordination_number": 5.21, "oxygen_bond_angstrom": 2.245, "share_of_its_oxygens_on_Si": 0.44, "share_of_its_oxygens_on_Hf": 0.56}}, "Si_O_Si_bridges": 38, "oxygens_on_one_Si": 20, "O_O_bonds": 0}, "structure_from_the_learned_potentials": {"cell_angstrom": [10.5, 10.5, 29.0], "elements": "Si O O O O O O O O O Si O Si O O Si Si Si O O O O Si O O O O O Si O O Si O O O Si Si O O O O O O O O Si O Si O O Si Si Si O Si Si Si Si O O Si O O Si O O O Si O O Si O O O Hf Hf Hf O O Hf Hf O O O O Hf O O O Hf O O Hf O O O Hf O O Hf Hf Hf O Hf O O O O Hf O Hf O O O Hf Hf O O O O Hf O Hf O Hf O O O O Hf O O O O O O O Hf O O O O Hf Hf O O O O Ce O O O O O Ce Ce O O Ce Ce O O O Ce O Ce O Ce", "tags": "101111111000101100001001001001001111110001001000101111111000110011000111211211111111222211121212121221211221222221112122212122121222112111211222111111111111111111111111", "positions_angstrom": [[5.126, 7.376, 15.42], [1.604, 3.578, 8.424], [9.947, 4.306, 9.445], [2.161, 0.71, 12.243], [7.082, 3.633, 15.316], [10.263, 8.223, 9.168], [8.36, 9.822, 9.771], [5.899, 4.652, 10.075], [5.036, 1.222, 10.284], [5.848, 6.997, 8.787], [1.526, 3.075, 6.891], [8.261, 9.441, 5.16], [9.815, 2.787, 10.117], [1.726, 1.472, 6.826], [6.41, 8.066, 18.115], [2.603, 6.336, 14.399], [8.939, 3.014, 5.806], [4.393, 4.19, 6.833], [9.164, 0.213, 7.283], [5.529, 4.785, 5.775], [2.446, 8.068, 9.502], [5.599, 0.946, 5.989], [9.341, 0.075, 5.666], [4.512, 9.169, 10.515], [7.541, 5.536, 7.345], [2.897, 3.779, 6.228], [6.673, 1.11, 15.726], [0.413, 10.182, 5.404], [8.28, 0.438, 8.604], [4.127, 6.915, 14.247], [4.138, 5.215, 8.066], [7.196, 8.347, 5.792], [1.08, 6.306, 8.266], [5.212, 2.201, 13.778], [0.317, 10.084, 10.896], [3.412, 7.98, 10.792], [1.21, 7.996, 8.534], [8.658, 7.518, 14.949], [1.435, 9.415, 7.644], [3.192, 10.084, 5.756], [8.231, 4.339, 5.103], [8.967, 1.786, 9.22], [5.116, 2.912, 7.529], [6.744, 0.899, 8.319], [8.22, 6.591, 9.633], [7.1, 5.345, 5.785], [7.702, 2.66, 6.83], [7.386, 6.855, 8.288], [2.555, 8.293, 12.115], [7.171, 6.848, 5.105], [0.968, 4.907, 9.138], [4.954, 5.793, 9.394], [1.509, 0.718, 10.765], [9.048, 3.113, 11.49], [4.232, 10.489, 9.582], [9.65, 9.027, 10.405], [6.678, 2.203, 14.539], [1.708, 10.411, 6.387], [7.702, 8.119, 7.322], [9.097, 1.572, 5.015], [2.741, 4.235, 16.843], [3.429, 3.471, 11.98], [4.488, 10.1, 7.985], [6.295, 1.896, 7.127], [9.222, 8.134, 11.662], [4.18, 7.582, 16.757], [5.653, 8.899, 5.81], [4.717, 10.113, 6.376], [10.487, 3.394, 6.317], [1.609, 5.001, 10.624], [2.082, 4.38, 12.054], [4.09, 6.493, 10.598], [4.705, 6.056, 23.985], [0.957, 6.031, 20.298], [7.572, 7.881, 19.754], [6.144, 9.559, 22.459], [5.088, 6.372, 18.204], [8.985, 1.747, 17.996], [9.22, 7.734, 18.794], [6.51, 9.898, 16.824], [7.83, 1.107, 19.851], [2.277, 5.659, 12.993], [7.829, 1.844, 13.45], [9.187, 4.624, 18.756], [2.263, 6.058, 23.934], [0.893, 2.558, 22.453], [9.956, 9.558, 23.985], [5.029, 0.809, 22.167], [6.554, 6.048, 20.019], [2.023, 7.811, 19.745], [7.093, 9.677, 20.338], [10.278, 7.808, 22.171], [8.457, 3.577, 17.003], [5.03, 7.807, 22.172], [8.907, 2.719, 20.393], [10.279, 4.309, 22.169], [7.728, 5.631, 14.703], [2.263, 2.558, 23.927], [8.95, 5.402, 16.306], [8.81, 4.306, 23.562], [6.147, 2.558, 22.463], [7.567, 4.136, 19.919], [9.956, 6.057, 23.985], [10.063, 0.746, 16.51], [0.952, 9.523, 20.394], [5.029, 4.306, 22.171], [2.305, 0.805, 21.971], [3.624, 1.759, 19.291], [0.894, 6.058, 22.459], [2.263, 9.561, 23.932], [3.557, 4.305, 23.559], [7.514, 2.56, 23.941], [7.557, 4.303, 21.978], [1.065, 2.484, 20.307], [0.482, 4.231, 19.552], [9.697, 2.789, 13.545], [7.557, 0.813, 21.978], [3.012, 9.514, 18.998], [7.556, 7.807, 21.977], [4.704, 9.557, 23.983], [3.557, 0.806, 23.557], [6.352, 2.492, 20.3], [6.144, 6.056, 22.461], [4.512, 0.098, 16.935], [3.558, 7.806, 23.56], [7.514, 9.561, 23.932], [6.728, 3.832, 18.081], [2.307, 4.309, 21.973], [1.368, 7.702, 17.841], [8.808, 7.807, 23.561], [9.958, 2.556, 23.982], [10.278, 0.807, 22.167], [1.087, 3.386, 12.894], [4.086, 4.65, 17.678], [4.705, 2.555, 23.985], [3.788, 6.892, 19.474], [2.858, 10.303, 14.675], [1.947, 0.712, 19.694], [7.514, 6.059, 23.934], [0.685, 1.318, 14.482], [1.144, 0.702, 17.817], [2.306, 7.807, 21.977], [0.894, 9.558, 22.457], [8.81, 0.807, 23.562], [9.521, 2.586, 15.613], [6.002, 8.72, 15.12], [6.654, 4.312, 12.576], [1.566, 7.512, 14.757], [8.062, 5.42, 11.409], [2.495, 5.208, 15.574], [6.538, 0.737, 18.363], [9.147, 4.716, 13.549], [7.226, 6.788, 12.982], [0.528, 9.48, 15.95], [7.901, 8.821, 13.381], [2.658, 9.451, 16.853], [0.752, 2.104, 10.433], [3.108, 2.755, 16.241], [4.933, 2.162, 17.882], [1.212, 9.377, 13.518], [6.092, 6.172, 15.915], [8.575, 9.802, 16.77], [9.507, 9.908, 13.668], [9.914, 7.657, 16.77], [2.64, 0.409, 9.672], [2.734, 1.9, 14.093], [1.463, 4.213, 17.853], [5.503, 2.908, 11.551]]}, "structure_after_r2SCAN": {"cell_angstrom": [10.5, 10.5, 29.0], "elements": "Si O O O O O O O O O Si O Si O O Si Si Si O O O O Si O O O O O Si O O Si O O O Si Si O O O O O O O O Si O Si O O Si Si Si O Si Si Si Si O O Si O O Si O O O Si O O Si O O O Hf Hf Hf O O Hf Hf O O O O Hf O O O Hf O O Hf O O O Hf O O Hf Hf Hf O Hf O O O O Hf O Hf O O O Hf Hf O O O O Hf O Hf O Hf O O O O Hf O O O O O O O Hf O O O O Hf Hf O O O O Ce O O O O O Ce Ce O O Ce Ce O O O Ce O Ce O Ce", "tags": "101111111000101100001001001001001111110001001000101111111000110011000111211211111111222211121212121221211221222221112122212122121222112111211222111111111111111111111111", "positions_angstrom": [[5.035, 7.57, 15.346], [1.604, 3.578, 8.424], [9.917, 4.324, 9.353], [2.119, 0.806, 12.208], [6.967, 3.824, 15.249], [10.292, 8.223, 9.182], [8.369, 9.826, 9.774], [5.901, 4.664, 10.041], [5.017, 1.239, 10.279], [5.848, 6.997, 8.787], [1.526, 3.075, 6.891], [8.261, 9.441, 5.16], [9.774, 2.836, 10.072], [1.726, 1.472, 6.826], [6.329, 8.28, 18.031], [2.509, 6.482, 14.335], [8.939, 3.014, 5.806], [4.393, 4.19, 6.833], [9.164, 0.213, 7.283], [5.529, 4.785, 5.775], [2.477, 8.019, 9.426], [5.599, 0.946, 5.989], [9.341, 0.075, 5.666], [4.471, 9.188, 10.494], [7.541, 5.536, 7.345], [2.897, 3.779, 6.228], [6.567, 1.329, 15.704], [0.413, 10.182, 5.404], [8.28, 0.438, 8.604], [4.021, 7.098, 14.186], [4.138, 5.215, 8.066], [7.196, 8.347, 5.792], [1.052, 6.312, 8.18], [5.101, 2.363, 13.755], [0.325, 10.134, 10.856], [3.38, 7.99, 10.759], [1.212, 7.987, 8.495], [8.58, 7.685, 14.823], [1.435, 9.415, 7.644], [3.192, 10.084, 5.756], [8.231, 4.339, 5.103], [8.941, 1.8, 9.21], [5.116, 2.912, 7.529], [6.744, 0.899, 8.319], [8.239, 6.655, 9.621], [7.1, 5.345, 5.785], [7.702, 2.66, 6.83], [7.386, 6.855, 8.288], [2.471, 8.348, 12.036], [7.171, 6.848, 5.105], [0.936, 4.931, 9.075], [4.941, 5.807, 9.387], [1.491, 0.786, 10.722], [8.987, 3.198, 11.429], [4.211, 10.515, 9.569], [9.674, 9.047, 10.4], [6.577, 2.388, 14.498], [1.708, 10.411, 6.387], [7.702, 8.119, 7.322], [9.097, 1.572, 5.015], [2.63, 4.414, 16.804], [3.357, 3.559, 11.915], [4.488, 10.1, 7.985], [6.295, 1.896, 7.127], [9.286, 8.182, 11.687], [4.099, 7.787, 16.681], [5.653, 8.899, 5.81], [4.717, 10.113, 6.376], [10.487, 3.394, 6.317], [1.532, 5.088, 10.574], [2.022, 4.48, 12.002], [4.094, 6.507, 10.604], [4.618, 6.274, 23.883], [0.846, 6.238, 20.197], [7.505, 8.093, 19.663], [6.057, 9.777, 22.356], [4.984, 6.574, 18.148], [8.92, 1.94, 17.907], [9.14, 7.962, 18.685], [6.42, 10.066, 16.774], [7.782, 1.335, 19.761], [2.224, 5.757, 12.939], [7.703, 2.01, 13.39], [9.07, 4.879, 18.645], [2.176, 6.276, 23.832], [0.806, 2.776, 22.351], [9.869, 9.776, 23.883], [4.942, 1.027, 22.065], [6.442, 6.267, 19.909], [1.91, 8.015, 19.67], [7.087, 9.896, 20.217], [10.191, 8.026, 22.068], [8.377, 3.777, 16.927], [4.943, 8.025, 22.07], [8.86, 2.989, 20.271], [10.192, 4.527, 22.067], [7.616, 5.781, 14.607], [2.176, 2.776, 23.824], [8.873, 5.578, 16.176], [8.722, 4.524, 23.46], [6.06, 2.776, 22.361], [7.461, 4.368, 19.818], [9.869, 6.275, 23.883], [9.975, 0.92, 16.411], [0.842, 9.739, 20.286], [4.942, 4.524, 22.069], [2.218, 1.023, 21.869], [3.537, 1.962, 19.185], [0.808, 6.276, 22.357], [2.176, 9.779, 23.83], [3.47, 4.523, 23.457], [7.427, 2.778, 23.839], [7.47, 4.521, 21.876], [0.987, 2.681, 20.207], [0.33, 4.418, 19.503], [9.616, 2.892, 13.481], [7.47, 1.031, 21.876], [2.931, 9.711, 18.936], [7.469, 8.025, 21.875], [4.617, 9.775, 23.88], [3.47, 1.024, 23.455], [6.295, 2.708, 20.192], [6.056, 6.274, 22.359], [4.443, 0.286, 16.852], [3.471, 8.024, 23.458], [7.427, 9.779, 23.83], [6.646, 4.016, 17.972], [2.22, 4.527, 21.87], [1.288, 7.911, 17.741], [8.722, 8.025, 23.459], [9.87, 2.774, 23.88], [10.191, 1.025, 22.065], [1.008, 3.505, 12.839], [3.985, 4.847, 17.613], [4.618, 2.773, 23.883], [3.68, 7.101, 19.392], [2.76, 10.452, 14.611], [1.87, 0.923, 19.612], [7.427, 6.277, 23.832], [0.6, 1.487, 14.453], [1.058, 0.862, 17.719], [2.22, 8.025, 21.874], [0.807, 9.776, 22.355], [8.723, 1.025, 23.459], [9.391, 2.747, 15.517], [5.918, 8.907, 15.025], [6.579, 4.431, 12.556], [1.439, 7.641, 14.672], [8.042, 5.491, 11.395], [2.394, 5.372, 15.52], [6.482, 0.919, 18.283], [9.062, 4.832, 13.465], [7.171, 6.908, 12.879], [0.431, 9.646, 15.835], [7.839, 8.977, 13.309], [2.569, 9.646, 16.793], [0.709, 2.163, 10.408], [2.997, 2.932, 16.193], [4.884, 2.348, 17.787], [1.128, 9.502, 13.431], [6.014, 6.368, 15.81], [8.478, 9.985, 16.613], [9.429, 10.145, 13.523], [9.853, 7.833, 16.658], [2.622, 0.458, 9.634], [2.666, 2.044, 14.062], [1.338, 4.399, 17.797], [5.444, 2.983, 11.526]]}, "run_times": ["melt and quench of 2 cells with the learned potential PET-MAD, 64 runs (168 atoms): 2,114 to 5,692 s each on 4 vCPUs (AMD EPYC, Intel Xeon).", "r²SCAN relaxation, 128 runs (168 atoms): 595 to 18,327 s each on 16 vCPUs (AMD EPYC, Intel Xeon).", "HSE06 single point, 4 runs (168 atoms): 548 to 1,435 s each on 16 vCPUs (AMD EPYC, Intel Xeon)."]}